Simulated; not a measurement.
{"material": "P6₃/mmc Ti(0001) on P4/mmm TiAlN₂(001) [rock salt (100)]", "family": "joints between two conductors", "design": {"substrate": "TiAlN2", "film": "Ti", "fit": 1}, "method": "One abrupt interface between two stoichiometric slabs in vacuum, at 0 K, with the film strained to the substrate. Indices are on the axes of each space group's standard setting. Each crystal was relaxed beforehand in r²SCAN+rVV10 in VASP. The learned potential PET-MAD ranked its faces and endings, and with D3 chose the arrangement, and but for magnetic metals and some other magnets set the film's thinning and inner displacements and each slab's far face, which DFT holds as they are. r²SCAN+rVV10 in our DFT code (PAW, 480 eV, dipole correction) relaxed up to 6 Å on each side of the interface, and the same atoms of each slab alone, for up to three pairs of endings. The values are those of the pair with the highest work of separation less the cost of its two cuts, which is the potential's less what the bare slabs gain in DFT.", "check_against_measurements": {"summary": "The works were compared with published values for 30 pairs. The 6 pairs of solid elements, whose values rest on estimated surface energies, were 0.27 J/m² off (root mean square), but the 24 of a metal on a carbide, nitride or boride, mostly measured as liquid drops and then raised by 28% (the median by which the solid metals' calculated surface energies exceed their liquids' measured surface tensions), were 1.3 J/m² too high on average, and their differences hardly beat predicting none (1.15 against 1.26 J/m²). The work functions of 41 faces, nearly all of elements, were 0.31 eV off, and 0.11 eV too low on average. Works between other compounds, and the distance, are unchecked. About a fifth of the library was added after this comparison: most of its magnets, ordered alloys and semimetals, every crystal of over 24 atoms, and those with Pr, Nd or a noble gas.", "properties": {"work of separation": {"bar": "missed, with an error in a change of 1.18 J/m², against a bar of 0.45 and 1.44 for predicting no change", "least_change_taken_as_resolved": "1.45 J/m²"}, "contact potential": {"bar": "missed, with an error in a change of 0.41 eV, against a bar of 0.30 and 0.82 for predicting no change", "least_change_taken_as_resolved": "0.45 eV"}}}, "warnings": ["Under this face, TiAlN₂'s ordered cell has planes with unlike shares of Al and Ti, where a random alloy's are alike. So its bare levels and the values belong to this ordering and ending, and needn't be the alloy's.", "TiAlN₂ is a small ordered cell, which stands for a crystal whose mixed atoms are usually disordered.", "Nothing tests how far the two crystals would react in time, or whether this interface could be grown. Other faces, endings or oxygen contents can give very different values."], "caution": "Some of these results are doubtful; see the notes after them.", "substrate": {"formula": "TiAlN2", "space_group": "P4/mmm", "lattice_lengths_A": [2.923, 2.923, 4.207], "face": "(001)", "cells_in_the_ending": 1, "outer_planes_before_relaxing": "TiN, AlN at 2.1 Å", "on_the_relaxed_bare_face": "each element's outermost atom lies at a depth of 0.0 Å for N, 0.0 Å for Ti and 2.1 Å for Al", "bare_work_function_eV": 1.65}, "film": {"formula": "Ti", "space_group": "P6_3/mmc", "lattice_lengths_A": [2.93, 2.93, 4.638], "face": "(0001)", "cells_in_the_ending": 1, "outer_planes_before_relaxing": "Ti, Ti at 2.3 Å", "note": "The lattice lengths are the unstrained crystal's, and the bare levels the strained film's.", "bare_work_function_eV": 4.67}, "fit": "8 cells of Ti(0001) on 7 of TiAlN₂(001), with [11-20] along [100], in 59.8 Å² and 124 atoms; the film is strained by +0.8% and −0.2% in the plane and −0.1% along its normal", "values": {"work_of_separation_J_per_m2": 3.79, "shortest_distance_across_A": 2.19, "contact_potential_eV": 3.02}, "standard_errors": {}, "definitions": {"work_of_separation_J_per_m2": "The energy to part the interface into two relaxed slabs, with the film still strained.", "shortest_distance_across_A": "The shortest distance between an atom of the substrate and one of the film.", "contact_potential_eV": "The film's work function less the substrate's, on the bare faces that join."}, "search": ["the learned potential PET-MAD, with D3's dispersion, relaxed 32 placings of 2 pairs of endings, and has a work of separation of 3.82 J/m² for this one", "TiAlN₂ ends, before relaxing and in one cell of its face, in TiN, AlN at 2.1 Å", "Ti ends, before relaxing and in one cell of its face, in Ti, Ti at 2.3 Å", "TiAlN₂'s indices are on its ordered cell's axes, and its (001) is the (100) face of its parent rock salt"], "other_endings": ["in the same DFT with TiAlN₂ ending in AlN, TiN at 2.1 Å, which ranks 0.67 J/m² behind: contact potential +2.08 eV and work of separation 3.11 J/m², with a bare work function of 2.59 eV for TiAlN₂ and Ti–N nearest across (its joined cell's furthest atom, of Ti, moved 1.20 Å)"], "bonding": "shortest distance across 2.19 Å (Ti–N, the film's atom first); contacts within 1.17 times their covalent radii and 0.7 Å of both atoms' shortest: Ti–N 11.7 per nm² at 2.19–2.24 Å, Ti–Ti 36.8 per nm² at 2.74–2.91 Å", "structure": {"cell_A": [[2.923, 0.0, 0.0], [0.0, 20.464, 0.0], [0.0, 0.0, 35.84]], "symbols": "Al N Ti N Al N Ti N Al N Ti N Al N Ti N Al N Ti N Al N Ti N Al N Ti N Al N Ti N Al N Ti N Al N Ti N Al N Ti N Al N Ti N Al N Ti N Al N Ti N Al N Ti N Al N Ti N Al N Ti N Al N Ti N Al N Ti N Al N Ti N Al N Ti N Ti Ti Ti Ti Ti Ti Ti Ti Ti Ti Ti Ti Ti Ti Ti Ti Ti Ti Ti Ti Ti Ti Ti Ti Ti Ti Ti Ti Ti Ti Ti Ti Ti Ti Ti Ti Ti Ti Ti Ti", "substrate_atoms": 84, "positions_from_the_learned_potential_A": [[2.92, 0.0, 7.06], [1.46, 1.46, 6.97], [1.46, 1.46, 9.13], [2.92, 20.46, 9.14], [0.0, 0.0, 11.22], [1.46, 1.46, 11.22], [1.46, 1.46, 13.3], [2.92, 0.0, 13.27], [0.0, 0.02, 15.4], [1.46, 1.47, 15.34], [1.47, 1.48, 17.52], [0.01, 0.04, 17.37], [2.92, 2.93, 7.06], [1.46, 4.39, 6.97], [1.46, 4.38, 9.13], [2.92, 2.92, 9.14], [0.0, 2.92, 11.22], [1.46, 4.39, 11.22], [1.46, 4.38, 13.3], [0.0, 2.92, 13.27], [0.0, 2.92, 15.4], [1.46, 4.37, 15.34], [1.46, 4.36, 17.5], [2.92, 2.92, 17.38], [2.92, 5.85, 7.06], [1.46, 7.31, 6.97], [1.46, 7.31, 9.13], [2.92, 5.85, 9.14], [0.0, 5.85, 11.22], [1.46, 7.31, 11.22], [1.47, 7.3, 13.3], [0.0, 5.84, 13.27], [0.01, 5.82, 15.38], [1.47, 7.28, 15.33], [1.48, 7.25, 17.48], [0.01, 5.81, 17.35], [2.92, 8.77, 7.06], [1.46, 10.23, 6.97], [1.46, 10.23, 9.13], [2.92, 8.77, 9.14], [0.0, 8.77, 11.22], [1.46, 10.23, 11.22], [1.47, 10.24, 13.32], [0.0, 8.77, 13.28], [0.01, 8.74, 15.37], [1.47, 10.22, 15.35], [1.47, 10.15, 17.46], [0.02, 8.7, 17.33], [2.92, 11.7, 7.06], [1.46, 13.16, 6.97], [1.46, 13.16, 9.13], [2.92, 11.69, 9.14], [0.0, 11.69, 11.22], [1.46, 13.16, 11.22], [1.46, 13.16, 13.32], [0.0, 11.7, 13.29], [0.0, 11.71, 15.46], [1.46, 13.16, 15.41], [1.47, 13.15, 17.68], [0.0, 11.65, 17.43], [2.92, 14.62, 7.06], [1.46, 16.08, 6.97], [1.46, 16.08, 9.13], [2.92, 14.62, 9.14], [0.0, 14.62, 11.22], [1.46, 16.08, 11.22], [1.46, 16.07, 13.32], [2.92, 14.61, 13.29], [0.0, 14.6, 15.46], [1.45, 16.09, 15.36], [1.44, 16.16, 17.48], [0.01, 14.65, 17.44], [2.92, 17.54, 7.06], [1.46, 19.0, 6.97], [1.46, 19.0, 9.13], [2.92, 17.54, 9.14], [0.0, 17.54, 11.22], [1.46, 19.0, 11.22], [1.46, 19.01, 13.3], [2.92, 17.54, 13.28], [2.91, 17.57, 15.39], [1.46, 19.03, 15.34], [1.45, 19.06, 17.5], [2.89, 17.61, 17.35], [0.57, 15.5, 28.87], [2.03, 14.64, 26.7], [0.57, 15.51, 24.35], [2.33, 14.78, 22.24], [0.09, 15.05, 19.57], [2.03, 12.95, 28.87], [0.57, 12.08, 26.7], [2.04, 12.95, 24.35], [0.36, 11.82, 22.33], [1.49, 13.15, 20.58], [0.57, 10.39, 28.87], [2.03, 9.52, 26.7], [0.57, 10.39, 24.35], [1.71, 9.49, 21.87], [2.87, 11.26, 19.57], [2.03, 7.83, 28.87], [0.57, 6.97, 26.7], [2.04, 7.84, 24.35], [0.53, 6.98, 22.04], [0.09, 8.58, 19.56], [0.57, 5.27, 28.87], [2.03, 4.41, 26.7], [0.57, 5.28, 24.35], [1.74, 4.41, 21.84], [0.02, 5.78, 19.59], [2.03, 2.72, 28.87], [0.57, 1.85, 26.7], [2.04, 2.72, 24.35], [0.9, 1.73, 21.92], [2.85, 2.94, 19.65], [0.57, 0.16, 28.87], [2.03, 19.76, 26.7], [0.57, 0.16, 24.35], [1.98, 19.64, 21.97], [0.15, 0.06, 19.63], [2.03, 18.06, 28.87], [0.57, 17.2, 26.7], [2.04, 18.07, 24.35], [0.91, 17.12, 22.01], [2.71, 17.71, 19.59]], "relaxed_positions_A": [[2.92, 0.0, 7.06], [1.46, 1.46, 6.97], [1.46, 1.46, 9.13], [2.92, 20.46, 9.14], [0.0, 0.0, 11.22], [1.46, 1.46, 11.22], [1.46, 1.47, 13.31], [2.92, 0.0, 13.28], [0.0, 0.03, 15.45], [1.46, 1.48, 15.36], [1.47, 1.49, 17.64], [0.0, 0.04, 17.39], [2.92, 2.93, 7.06], [1.46, 4.39, 6.97], [1.46, 4.38, 9.13], [2.92, 2.92, 9.14], [0.0, 2.92, 11.22], [1.46, 4.39, 11.22], [1.46, 4.38, 13.31], [0.0, 2.92, 13.27], [0.0, 2.93, 15.46], [1.47, 4.38, 15.37], [1.47, 4.37, 17.66], [2.93, 2.93, 17.41], [2.92, 5.85, 7.06], [1.46, 7.31, 6.97], [1.46, 7.31, 9.13], [2.92, 5.85, 9.14], [0.0, 5.85, 11.22], [1.46, 7.31, 11.22], [1.46, 7.3, 13.31], [0.0, 5.84, 13.27], [0.0, 5.82, 15.45], [1.46, 7.28, 15.36], [1.47, 7.25, 17.6], [0.0, 5.81, 17.4], [2.92, 8.77, 7.06], [1.46, 10.23, 6.97], [1.46, 10.23, 9.13], [2.92, 8.77, 9.14], [0.0, 8.77, 11.22], [1.46, 10.23, 11.22], [1.46, 10.24, 13.33], [-0.0, 8.77, 13.29], [0.0, 8.74, 15.43], [1.46, 10.23, 15.39], [1.45, 10.15, 17.57], [0.0, 8.7, 17.38], [2.92, 11.7, 7.06], [1.46, 13.16, 6.97], [1.46, 13.16, 9.13], [2.92, 11.69, 9.14], [0.0, 11.69, 11.22], [1.46, 13.16, 11.22], [1.46, 13.16, 13.33], [-0.0, 11.7, 13.3], [-0.01, 11.71, 15.53], [1.45, 13.16, 15.44], [1.45, 13.15, 17.81], [-0.02, 11.66, 17.49], [2.92, 14.62, 7.06], [1.46, 16.08, 6.97], [1.46, 16.08, 9.13], [2.92, 14.62, 9.14], [0.0, 14.62, 11.22], [1.46, 16.08, 11.22], [1.46, 16.07, 13.33], [2.92, 14.61, 13.29], [-0.01, 14.6, 15.53], [1.46, 16.08, 15.39], [1.45, 16.15, 17.59], [-0.01, 14.65, 17.5], [2.92, 17.54, 7.06], [1.46, 19.0, 6.97], [1.46, 19.0, 9.13], [2.92, 17.54, 9.14], [0.0, 17.54, 11.22], [1.46, 19.0, 11.22], [1.46, 19.01, 13.31], [2.92, 17.54, 13.29], [2.92, 17.57, 15.44], [1.46, 19.02, 15.36], [1.46, 19.06, 17.6], [2.91, 17.6, 17.38], [0.14, 15.56, 29.04], [1.61, 14.69, 26.88], [0.15, 15.56, 24.52], [1.62, 14.83, 22.36], [0.01, 15.06, 19.67], [1.6, 13.0, 29.04], [0.14, 12.13, 26.88], [1.61, 13.0, 24.52], [0.13, 11.9, 22.45], [1.46, 13.12, 20.62], [0.14, 10.44, 29.04], [1.61, 9.58, 26.88], [0.15, 10.45, 24.52], [1.56, 9.51, 22.1], [2.86, 11.23, 19.66], [1.6, 7.88, 29.04], [0.14, 7.02, 26.88], [1.61, 7.89, 24.52], [0.16, 6.96, 22.3], [0.03, 8.61, 19.59], [0.14, 5.32, 29.04], [1.61, 4.46, 26.88], [0.15, 5.33, 24.52], [1.57, 4.4, 22.12], [0.01, 5.81, 19.64], [1.6, 2.77, 29.04], [0.14, 1.9, 26.88], [1.61, 2.77, 24.52], [0.16, 1.87, 22.31], [2.94, 2.94, 19.65], [0.14, 0.21, 29.04], [1.61, 19.81, 26.88], [0.15, 0.21, 24.52], [1.58, 19.75, 22.2], [0.02, 0.03, 19.62], [1.6, 18.11, 29.04], [0.14, 17.25, 26.88], [1.61, 18.12, 24.52], [0.18, 17.29, 22.35], [2.89, 17.73, 19.57]], "largest_force_eV_per_A": 0.071}, "notes_on_the_results": {"warnings": ["The joined cell has rearranged, moving an atom of Ti in Ti by 1.6 Å, and another search could end elsewhere."]}, "run_times": ["structure search with the learned potential PET-MAD and D3 (124 atoms): 325 s on 16 vCPUs (AMD EPYC).", "r²SCAN+rVV10 relaxation of a slab in our DFT code, 5 runs (40 to 124 atoms): 77 to 1,368 s each on 16 vCPUs (AMD EPYC, Intel Xeon).", "r²SCAN+rVV10 single point of a slab in our DFT code, 5 runs (40 to 124 atoms): 47 to 208 s each on 16 vCPUs (AMD EPYC)."]}